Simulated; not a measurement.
{"formula": "V2Ni4Pt3", "space_group": "P-1", "property": "magnetocrystalline anisotropy and orbital moments", "method": {"name": "r²SCAN with spin–orbit coupling, in the projected form, by second variation, summed by tetrahedra", "program": "dft", "known_error": "On 20 ferromagnetic metals in our tests, given their measured structures and orders, it had the measured easy direction for 16 and the anisotropy constant within a factor of two for 10, but another order can reverse its sign. r²SCAN has no unique form for spins that can tilt. On 60 random magnets with small cells, in the DFT code but with smearing, older PAW data and coarser k-meshes, the spin–orbit part in its multicollinear form, which we trust less, differed from the projected form's by a median of 21%, and had the other sign for 6. In the projected form, second variation came within 10% of self-consistent runs for 56 of the 58 of those that had both."}, "notes": ["With so heavy an element, second variation can be a third off a self-consistent result.", "The anisotropy is for 0 K, and includes the dipolar energy. We haven't tested the orbital moments against measurements.", "An element's sites are numbered as they come in the structure."], "caution": "The crystal's structure or ground state is in some doubt; see the notes after the results.", "values": {"anisotropy_constant_MJ_per_m3": 0.88, "anisotropy_energy_meV_per_magnetic_atom": 0.31, "easy_axis": "[−0.76 1 −0.40]", "hard_axis": "[1 −0.26 −0.71]", "direction_is_clear_of_the_k_point_error": true, "spin_magnetisation_T": 0.12, "orbital_moments_μB": {"spins along [−0.76 1 −0.40]": {"V": 0.0, "Ni1": 0.005, "Ni2": 0.01, "Pt1": 0.056, "Pt2": 0.01}, "spins along [0.70 1 0.20]": {"V": -0.005, "Ni1": 0.009, "Ni2": 0.024, "Pt1": 0.031, "Pt2": 0.007}}}, "structure": {"cell": {"a": 4.463, "b": 4.548, "c": 6.862, "alpha": 71.93, "beta": 72.9, "gamma": 60.72}, "sites": [["V", "2i", 0.2462, 0.5476, 0.3248], ["Ni", "2i", 0.102, 0.78, 0.6592], ["Ni", "2i", 0.3271, 0.349, 0.9975], ["Pt", "1a", 0, 0, 0], ["Pt", "2i", 0.4375, 0.126, 0.666]], "relaxed_in": "r²SCAN", "starting_structure": "a calculated one from the Alexandria database"}, "ground_state": {"method": "r²SCAN", "program": "dft", "energy_above_hull_meV_per_atom": 81, "magnetic_order": "ferromagnetic", "kind_of_order_is_decided_in_this_method": false}, "notes_on_the_results": {"notes": ["Spin–orbit coupling is added to the collinear state by second variation. In r²SCAN the spin moments within atomic spheres are V −0.07, Ni1 0.14, Ni2 0.48, Pt1 0.14 μB.", "The easiest direction is [−0.76 1 −0.40]. Spins along [0.70 1 0.20] cost 0.313 meV per magnetic atom more, and along [1 −0.26 −0.71], the hardest, 0.845. The barrier between the first two is K = 0.88 MJ/m³, to within about 0.11 from the k-points and how they are summed.", "In meV per magnetic atom, the energy along [0.70 1 0.20] less that along [−0.76 1 −0.40] is made of +0.236 from spin–orbit coupling in second variation with smearing, +0.077 from removing the smearing and +0.000 from the dipolar fields between the atoms (without a sample's shape). Half the change in each element's spin–orbit energy is V −0.005, Ni −0.096, Pt +0.300. That splits what two elements cause together equally between them, and would add up to the first part if second order were exact.", "Orbital moments are means over a site's atoms, projected on orthogonalised (Löwdin) atomic orbitals, in second variation, and positive where parallel to the atom's spin.", "The anisotropy field 2|K|/M would be 18.6 T and the hardness 8.81, but no field, magnetic hardness or energy product is given as a value where μ₀M is under 0.2 T.", "The dipolar part is summed over the spin density of the run without spin–orbit coupling. It leaves out each atom's field on itself, taking an atom to be all the points that lie nearest to it.", "In its projected form, r²SCAN sees the spin density only along the direction that is being tested, so a tilt of the spins away from that direction has no exchange field.", "The finest k-mesh has 10,800 points. The directions' energies are summed on it by tetrahedra, which have no smearing but converge more slowly with the k-mesh. The density, the spin and orbital moments and the elements' shares have a Gaussian smearing of 0.1 eV. The PAW data and the cutoff, of 627 eV, are the defaults of the DFT code.", "The remaining notes are on the crystal's structure and ground state.", "The magnetic order is undecided, since the lowest states are too close to rank with confidence. DFT often gives a metal weak moments that the real one lacks, so this one's may not be real."]}, "run_times": {"this_property": ["r²SCAN single point (9 atoms, 400 k-points, spin-polarised): 2.4 min on 8 vCPUs (Intel Xeon).", "NumPy and SciPy, dipolar sum over the spin density: 4 s on 8 vCPUs (Intel Xeon).", "r²SCAN single point with force-theorem magnetic anisotropy, continued from the converged state, 2 runs (9 atoms, 400 k-points, spin-polarised): 12 min (3,200-point k-mesh for the non-self-consistent bands) and 30 min (10,800-point k-mesh for the non-self-consistent bands) on 8 vCPUs (Intel Xeon).", "Together these used 6.0 vCPU-hours."]}}